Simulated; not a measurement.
{"series": "CH3N(C)CH2CN(CH)CH3* → CH3N(C)CH2CNCH3* + CH*, on the clean faces of conductors", "what_changes": "the face", "about": "These values are gathered from the members' own records, and the series may have further members that aren't given here. A pair of members is compared in the methods that have both. The methods disagree on it if two put it in opposite orders, each by more than any stated margin, and it's otherwise too close to tell if one is within that margin. Signs are counted likewise. A percentage is null where the mean size is within the margin. Agreement between methods doesn't show that they're right.", "quantities": [{"quantity": "the reaction's energy, in eV", "methods_and_checks": ["Plane-wave PAW DFT. rev-vdW-DF2 made the structures and vibrations, from starts that learned potentials proposed, and r²SCAN+rVV10, optB88-vdW and RPBE are single points on those structures. optB88-vdW is close kin to rev-vdW-DF2, so their agreement shows little, and RPBE has no dispersion, so it binds large fragments too weakly. A star marks what is adsorbed. Each fragment is alone in its cell on a clean face, where a film that grows is crowded and rough. Energies are electronic, with no zero-point energy unless they say so. Against 9 binding energies of H, O and small molecules on Ru, Rh and Ir, derived from measurements, the mean absolute error was 0.33 eV (29% of the mean size) in rev-vdW-DF2, 0.49 (43%) in r²SCAN+rVV10, 0.33 (29%) in optB88-vdW and 0.29 (25%) in RPBE. In rev-vdW-DF2, all of them were too strong. RPBE's error is mostly that of NH₃ and two alkanes, which it binds too weakly or not at all. In rev-vdW-DF2, 7 differences between them of over 0.2 eV (0.61 on average) were 25% off, and 100% had the right sign. So rev-vdW-DF2 missed our pass mark (0.2 eV and 25%, with differences under 50% off and 85% right in sign). Trends between faces are barely tested. No measured case had a halogen, a precursor or a large ligand, or was on Mo or a compound."], "members": [{"member": "Co(0001)", "note": "CH3N(C)CH2CN(CH)CH3* changes the cell's moment by -4.4 μB in rev-vdW-DF2, but by -2.2 in r²SCAN+rVV10, so their magnetic states may differ.", "rev-vdW-DF2": -0.78, "r²SCAN+rVV10": -0.78, "optB88-vdW": -0.82, "RPBE": -0.94}, {"member": "Ni(111)", "rev-vdW-DF2": -0.81, "r²SCAN+rVV10": -0.81, "optB88-vdW": -0.84, "RPBE": -0.88}], "agreement": {"margin": 0.05, "all methods but RPBE": {"on_each_member's_sign": {"agree": 2, "disagree": 0}, "on_each_pair's_order": {"agree": 0, "disagree": 0, "too_close_to_tell": 1}}, "all methods": {"on_each_member's_sign": {"agree": 2, "disagree": 0}, "on_each_pair's_order": {"agree": 0, "disagree": 0, "too_close_to_tell": 1}}, "r²SCAN+rVV10 against rev-vdW-DF2": {"on_each_member's_sign": {"agree": 2, "disagree": 0}, "on_each_pair's_order": {"agree": 0, "disagree": 0, "too_close_to_tell": 1}, "mean_difference": 0.0, "mean_absolute_difference_as_percent_of_the_mean_size": 0.0, "mean_absolute_difference_in_changes_between_members_as_percent_of_their_mean_size": null}, "optB88-vdW against rev-vdW-DF2": {"on_each_member's_sign": {"agree": 2, "disagree": 0}, "on_each_pair's_order": {"agree": 0, "disagree": 0, "too_close_to_tell": 1}, "mean_difference": -0.035, "mean_absolute_difference_as_percent_of_the_mean_size": 4.4, "mean_absolute_difference_in_changes_between_members_as_percent_of_their_mean_size": null}, "RPBE against rev-vdW-DF2": {"on_each_member's_sign": {"agree": 2, "disagree": 0}, "on_each_pair's_order": {"agree": 0, "disagree": 0, "too_close_to_tell": 1}, "mean_difference": -0.115, "mean_absolute_difference_as_percent_of_the_mean_size": 14.5, "mean_absolute_difference_in_changes_between_members_as_percent_of_their_mean_size": null}}}, {"quantity": "the barrier, as the rise from the reactants to the highest of them, the top and the products, in eV", "methods_and_checks": ["Plane-wave PAW DFT. rev-vdW-DF2 made the structures and vibrations, from starts that learned potentials proposed, and r²SCAN+rVV10, optB88-vdW and RPBE are single points on those structures. optB88-vdW is close kin to rev-vdW-DF2, so their agreement shows little, and RPBE has no dispersion, so it binds large fragments too weakly. A star marks what is adsorbed. Each fragment is alone in its cell on a clean face, where a film that grows is crowded and rough. Energies are electronic, with no zero-point energy unless they say so. Against 15 barriers of small molecules on Ru, Rh, Ir and NiAl, derived from measurements (three are those of functionals that match molecular beams, one of them RPBE), the mean absolute error was 0.41 eV (46% of the mean size) in rev-vdW-DF2, 0.50 (55%) in r²SCAN+rVV10, 0.35 (39%) in optB88-vdW and 0.16 (18%) in RPBE. On average rev-vdW-DF2 put the 7 from the gas 0.56 eV (77%) too low, the 5 splittings on the surface 0.29 eV (31%) too low and the 3 recombinations 0.28 eV (22%) too high. In rev-vdW-DF2, 29 differences between them of over 0.2 eV (0.87 on average) were 58% off, and 86% had the right sign. So rev-vdW-DF2 missed our pass mark (0.2 eV and 25%, with differences under 50% off and 85% right in sign). RPBE met it. Trends between faces are barely tested. No measured case had a halogen, a precursor or a large ligand, or was on Mo or a silicide."], "members": [{"member": "Co(0001)", "note": "CH3N(C)CH2CN(CH)CH3* changes the cell's moment by -4.4 μB in rev-vdW-DF2, but by -2.2 in r²SCAN+rVV10, so their magnetic states may differ. The top changes the cell's moment by -5.0 μB in rev-vdW-DF2, but by -2.6 in r²SCAN+rVV10, so their magnetic states may differ.", "rev-vdW-DF2": 0.54, "r²SCAN+rVV10": 0.79, "optB88-vdW": 0.52, "RPBE": 0.56}, {"member": "Ni(111)", "rev-vdW-DF2": 0.45, "r²SCAN+rVV10": 0.55, "optB88-vdW": 0.42, "RPBE": 0.48}], "agreement": {"margin": 0.05, "all methods but RPBE": {"on_each_member's_sign": {"agree": 2, "disagree": 0}, "on_each_pair's_order": {"agree": 1, "disagree": 0}}, "all methods": {"on_each_member's_sign": {"agree": 2, "disagree": 0}, "on_each_pair's_order": {"agree": 1, "disagree": 0}}, "r²SCAN+rVV10 against rev-vdW-DF2": {"on_each_member's_sign": {"agree": 2, "disagree": 0}, "on_each_pair's_order": {"agree": 1, "disagree": 0}, "mean_difference": 0.175, "mean_absolute_difference_as_percent_of_the_mean_size": 35.4, "mean_absolute_difference_in_changes_between_members_as_percent_of_their_mean_size": 166.7}, "optB88-vdW against rev-vdW-DF2": {"on_each_member's_sign": {"agree": 2, "disagree": 0}, "on_each_pair's_order": {"agree": 1, "disagree": 0}, "mean_difference": -0.025, "mean_absolute_difference_as_percent_of_the_mean_size": 5.1, "mean_absolute_difference_in_changes_between_members_as_percent_of_their_mean_size": 11.1}, "RPBE against rev-vdW-DF2": {"on_each_member's_sign": {"agree": 2, "disagree": 0}, "on_each_pair's_order": {"agree": 1, "disagree": 0}, "mean_difference": 0.025, "mean_absolute_difference_as_percent_of_the_mean_size": 5.1, "mean_absolute_difference_in_changes_between_members_as_percent_of_their_mean_size": 11.1}}}]}